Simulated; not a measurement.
{"formula": "Li5Ce3S8", "space_group": "R-3m", "property": "Bader charges", "method": {"name": "r²SCAN, with Bader's analysis of the density", "program": "our DFT code", "known_error": "In our tests on over 100 crystals, our DFT code's and VASP's mean charges of an element differed by 0.01 e in the median, and by about 0.3 e at most, in perchlorates, where our DFT code's match a calculation with all the electrons."}, "notes": ["A Bader charge is not an oxidation state: in a salt it's usually smaller, and in an alloy it also counts how the atoms share the space.", "Our own script averages the atoms' charges, and gives any maximum of the density on a bond between two like atoms of a non-metal or metalloid to those atoms.", "Electrons between the atoms, as in an electride, count as an atom's unless the density has a maximum there.", "The remaining notes are on the crystal's structure and ground state.", "r²SCAN leaves the 4f electron of trivalent Ce at the Fermi level, which can make an insulator a metal. A partly filled 4f shell has several states in r²SCAN, and a calculation can end in one that is up to 0.1 eV per atom above the lowest.", "r²SCAN can give a metal moments that are too large, or that the real one lacks, and can choose the wrong order."], "caution": "The crystal's structure or ground state is in some doubt; see the notes after the results.", "values": {"mean_charges_e": {"Li": 0.91, "Ce": 1.94, "S": -1.3}, "mean_basin_volumes_Å3": {"Li": 4.0, "Ce": 18.5, "S": 32.2}}, "structure": {"cell": {"a": 7.926, "c": 18.348}, "sites": [["Li", "3a", 0, 0, 0], ["Li", "3b", 0, 0, 0.5], ["Li", "9d", 0.5, 0, 0.5], ["Ce", "9e", 0.5, 0, 0], ["S", "6c", 0, 0, 0.2463], ["S", "18h", 0.1647, 0.8353, 0.5842]], "relaxed_in": "r²SCAN", "starting_structure": "a calculated one from the Alexandria database"}, "ground_state": {"method": "r²SCAN", "program": "our DFT code", "energy_above_hull_meV_per_atom": 39, "magnetic_order": "ferromagnetic", "kind_of_order_is_decided_in_this_method": false}, "notes_on_the_results": {"notes": ["The remaining notes are on the crystal's structure and ground state.", "The magnetic order is undecided, since the lowest states are too close to rank with confidence."]}, "run_times": {"this_property": ["Our DFT code, r²SCAN single point with Bader charges (16 atoms, 400 k-points, spin-polarised): 97 s on 16 vCPUs (Intel Xeon)."]}}